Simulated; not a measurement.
{"formula": "LiCaNp2O8", "space_group": "Cm", "property": "magnetic ground state among collinear orders", "method": {"name": "r²SCAN+U (U = 1 eV on Np)", "program": "dft", "known_error": "Our tests don't give its error for the magnetic order of a compound of Np or Pu, and it can choose the wrong order, or give one to a crystal that really has none."}, "notes": ["The moments are spins alone, and a site's is that within a sphere whose radius is about 0.4 of its atom's shortest bond.", "A label such as Np2 counts that element's sites, in the structure's order.", "The values with spin–orbit coupling rest on a further run, with no atom moved and the spins started along c. All the others leave it out. A small change in an actinide's spin doesn't show that the coupling matters little.", "The moments on neptunium are the spins alone, without the orbital moment, which opposes the spin and is usually as large or larger. The real moments on neptunium, and their order, may be quite different, or they may vanish.", "With spin–orbit coupling a gap in r²SCAN+U is usually too narrow, so it needn't be nearer the real one than the gap without.", "With a U, an order of the f orbitals can distort a crystal far more than it really does."], "caution": "Some of these results are doubtful; see the notes after them.", "values": {"magnetic_order": "ferromagnetic", "kind_of_order_is_decided_in_this_method": false, "net_moment_μB_per_formula_unit": 1.0, "magnetisation_T": 0.071, "site_moments_μB": {"Np2": 0.9, "O4": -0.04, "O2": -0.03, "O6": -0.04}, "with_spin_orbit": {"sizes_of_spin_moments_μB": {"Np": {"from": 0.0, "to": 0.82}}, "net_spin_moment_μB_per_formula_unit": 0.93}, "without_it_on_the_same_k_points": {"sizes_of_spin_moments_μB": {"Np": {"from": 0.0, "to": 0.9}}, "net_spin_moment_μB_per_formula_unit": 1.0}, "list_of_orders": [{"order": "spins opposed in half of the Np2–Np2 pairs at 4.87 Å and none at 6.96 Å", "energy_meV_per_magnetic_atom": -0.3}, {"order": "spins opposed in all of the Np2–Np2 pairs at 4.87 Å and none at 6.96 Å", "energy_meV_per_magnetic_atom": -0.1}, {"order": "spins opposed in half of the Np2–Np2 pairs at 4.87 Å and all at 6.96 Å", "energy_meV_per_magnetic_atom": -0.1}, {"order": "parallel spins", "energy_meV_per_magnetic_atom": 0}]}, "structure": {"cell": {"a": 7.085, "b": 6.678, "c": 6.958, "beta": 91.16}, "sites": [["Li", "2a", 0, 0, 0], ["Ca", "2a", 0.0176, 0, 0.5036], ["Np", "2a", 0.5153, 0, 0.2478], ["Np", "2a", 0.5172, 0, 0.7576], ["O", "2a", 0.3372, 0, 0.0188], ["O", "2a", 0.3386, 0, 0.5025], ["O", "2a", 0.6942, 0, 0.4871], ["O", "2a", 0.6967, 0, 0.0042], ["O", "4b", 0.0154, 0.2214, 0.2442], ["O", "4b", 0.0159, 0.2203, 0.7619]], "relaxed_in": "r²SCAN+U (U = 1 eV on Np)", "starting_structure": "a calculated one from the Alexandria database"}, "ground_state": {"method": "r²SCAN+U", "program": "dft", "energy_above_hull_meV_per_atom": 67}, "notes_on_the_results": {"notes": ["By their coarse meshes of k-points, the list's energies can be several meV off.", "The lowest orders that were compared lie within 1 meV per magnetic atom of each other, so in this method the crystal would order only below about 10 K, if at all, unless other pairs of spins couple more strongly.", "The crystal's relaxation began in space group C2/m with 12 atoms in the primitive cell, and didn't keep that symmetry.", "The magnetic order is undecided, since the lowest states are too close to rank with confidence. One of them has opposed spins and no net moment, and the values are for another.", "No state is clearly lower than this one, of those found from seven collinear starts. The list's distances and energies, per magnetic atom, are from rougher runs with fewer k-points, on the structure relaxed from parallel spins. With the full k-points, and relaxed only where that promised a gain, the best other state lies 0.3 meV per magnetic atom lower. That is so slight that parallel spins are shown by convention. In the rougher runs, an opposed order at +0.2 meV per magnetic atom has a gap in r²SCAN+U that is 0.06 eV wider than parallel spins'. The list leaves out further states, from +0.2 up. The atoms that count as magnetic here are half of the Np.", "The electrons with a U may settle in several states, and this is the lowest that a search found in this cell. The orbitals with a U have less symmetry than the starting structure, and the atoms were free to follow. A run that starts from free atoms' orbitals, with high parallel spins, ends instead in a metal. That lies 16 meV per atom above the lowest state that a search of the orbitals finds, with both on a starting guess that a learned potential had relaxed and DFT hadn't."]}}